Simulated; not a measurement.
{"formula": "PdZn3", "space_group": "Pmmn", "property": "plasma frequency and Fermi velocity", "method": {"name": "r²SCAN", "program": "The DFT code and BoltzTraP2 26.3.1", "known_error": "In our tests on 28 metals, its plasma frequencies missed the measured ones by 13% in the median and were mostly too high, most of all in the magnets Fe and FeSn, at 1.7 and 2.6 times the measured."}, "notes": ["BoltzTraP2 interpolated the bands from 300 irreducible k-points. The sums over the Fermi surface are at 300 K, without spin–orbit coupling. The plasma frequency is Drude's, unscreened. All electrons are taken to have one mean free path λ, which isn't calculated. Correlations that make electrons heavier are left out."], "caution": "The crystal's structure or ground state is in some doubt; see the notes after the results.", "structure": {"origin_choice": 2, "cell": {"a": 4.339, "b": 5.298, "c": 4.827}, "sites": [["Pd", "2a", 0.25, 0.25, 0.1576], ["Zn", "2b", 0.25, 0.75, 0.155], ["Zn", "4e", 0.25, 0.0028, 0.6582]], "relaxed_in": "r²SCAN", "starting_structure": "a calculated one from the Open Quantum Materials Database"}, "values": {"plasma_frequency_eV": 7.33, "rms_fermi_velocity_1e5_m_per_s": 10.8, "resistivity_times_mean_free_path_1e-16_ohm_m2": 10.5, "lowest_plasma_frequency_eV": 6.32, "highest_plasma_frequency_eV": 8.97, "resistivity_times_mean_free_path_along_best_axis_1e-16_ohm_m2": 7.21, "resistivity_times_mean_free_path_along_worst_axis_1e-16_ohm_m2": 14.1}, "ground_state": {"method": "r²SCAN", "program": "dft", "energy_above_hull_meV_per_atom": 12, "magnetic_order": "none"}, "notes_on_the_results": {"notes": ["The plasma frequency is 8.97 eV along a, 6.38 along c and 6.32 along b, with a root mean square of 7.33. On their own k-mesh, these sums have 0.24 states per eV and atom at the Fermi level.", "The resistivity times λ is 7.21 × 10⁻¹⁶ Ω m² along a, 12.9 along c and 14.1 along b, with a harmonic mean of 10.5.", "The remaining notes are on the crystal's structure and ground state.", "The crystal lies 12 meV per atom above another structure of this formula, one from the Materials Project in space group I4/mmm."]}, "run_times": {"this_property": ["r²SCAN single point with band energies (8 atoms, 420 k-points, bands at 128 k-points): 31 s on 4 vCPUs (Intel Xeon).", "r²SCAN single point with band energies, 2 runs (8 atoms, 420 k-points): 9 s (bands at 300 k-points) and 18 s (bands at 320 k-points) on 16 vCPUs (Intel Xeon).", "BoltzTraP2, band interpolation and Boltzmann transport, 2 runs (8 atoms, 4 bands): 16 s (128 irreducible k-points) and 16 s (300 irreducible k-points) on 4 vCPUs (AMD EPYC).", "Together these used 11 vCPU-minutes."]}}